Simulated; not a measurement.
{"formula": "V3B4", "space_group": "Immm", "property": "surface energy and work function", "of": {"face": "(0 1 1)", "terminations": ["V, with B at 0.52 Å beneath it as cut", "V, with V at 0.55 Å and B at 1.07 Å beneath it as cut"]}, "method": {"name": "r²SCAN on a slab", "program": "dft", "known_error": "In our r²SCAN tests, work functions were 0.2 eV too low on average and up to 0.7 (37 faces of 16 crystals), and five elements' mean surface energies within 21% of measurement; compounds' are untested."}, "notes": ["The surface stress is rough: in our test on one face of a metal, it went from 0.8 to 1.9 N/m with the mesh and the thickness.", "The cut breaks 59.9 V–B (2.20 to 2.35 Å) and 35.0 V–V (2.68 to 3.03 Å) bonds per nm², for the two new faces together.", "The slab's two sides differ, so its energy and stress are their means, and any pair of numbers is in the order of the terminations.", "The slab is bare and stoichiometric. A learned potential (PET-OMat) chose its cut and starting positions, from which r²SCAN relaxed it, with its middle held. A reconstruction may have been missed, and no other thickness was tried."], "structure": {"cell": {"a": 2.967, "b": 3.025, "c": 13.155}, "sites": [["V", "2a", 0, 0, 0], ["V", "4j", 0.5, 0, 0.1875], ["B", "4i", 0, 0, 0.4344], ["B", "4j", 0.5, 0, 0.3633]], "relaxed_in": "r²SCAN", "starting_structure": "a calculated one from the Materials Project", "slab": {"atoms": 28, "thickness_A": 11.8, "surface_cell": {"a": 2.97, "b": 6.91, "gamma": 77.6}}}, "values": {"mean_surface_energy_J_per_m2": 4.27, "work_function_eV": [3.62, 4.01], "mean_tensile_surface_stress_averaged_over_directions_N_per_m": 1.9, "outer_atoms_move_out_from_slab_middle_A": [{"V": -0.17}, {"V": -0.18}]}, "ground_state": {"method": "r²SCAN", "program": "dft", "energy_above_hull_meV_per_atom": 0, "magnetic_order": "none"}, "notes_on_the_results": {"notes": ["Another cut of this face gives 4.29 J/m²."]}, "run_times": {"this_property": ["The learned potential PET-OMat, first guess at the structure, which DFT may not use (7 atoms): 7 s on 4 vCPUs (AMD EPYC).", "The learned potential PET-OMat, screening and relaxations of candidate slabs, 3 runs (at most 112 atoms): from 29 s (1 face) to 2.4 min (14 faces) on 16 vCPUs (AMD EPYC), summing to 3.8 min.", "r²SCAN relaxation in a fixed cell, 4 runs (cell with vacuum): from 12 s (14 atoms, 156 k-points, 4 steps) to 2.2 min (56 atoms, 39 k-points, 6 steps) on 16 vCPUs (AMD EPYC), summing to 5.7 min.", "r²SCAN single point, 7 runs: from 10 s (7 atoms, 3,344 k-points) to 91 s (28 atoms, 152 k-points, cell with vacuum) on 16 vCPUs, summing to 5.2 min.", "r²SCAN single point (7 atoms, 3,432 k-points): 49 s on 4 vCPUs (AMD EPYC).", "Together these used 4.0 vCPU-hours.", "These runs were for 4 cuts of its faces together."]}}